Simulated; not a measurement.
{"formula": "Ca6CoN5", "space_group": "P6_3/mcm", "property": "relaxed structure and formation energy", "method": {"name": "r²SCAN", "program": "dft", "known_error": "On compounds other than oxides and halides in our tests, it missed measured formation enthalpies by 0.06 eV per atom and volumes by 1.6% on average. Its competing phases and elements may have used any of our builds. Put on one zero, their energies agreed within 0.13 meV per atom in nine of ten, but about one magnetic run in fifty ended in another state."}, "notes": ["A learned potential took the relaxation's first steps, and DFT finished it. No distortion of lower symmetry was looked for, except any that an order of spins or orbitals brings, so the crystal may be unstable against one.", "The hull is built from a list of measured and predicted phases of these elements, in the same method. Most of those were relaxed by a learned potential and then loosely by DFT, which in a few left the potential's cell as it was.", "In our tests the cohesive energies of 22 transition metals missed by 0.4 eV per atom on average, and a compound carries its elements' errors in proportion.", "A label such as N1 counts that element's sites, in the structure's order.", "The formation energy is relative to fcc Ca, ferromagnetic fcc Co (lower in r²SCAN than its usual form) and N₂ molecules.", "Our list of phases has no other structure of this formula, so none was compared.", "Its gap is called direct or indirect in the zone of the magnetic cell, which is twice as large as the crystal's primitive cell and folds its bands.", "r²SCAN can choose the wrong magnetic order, or give one to a crystal that really has none."], "caution": "Some of these results are doubtful; see the notes after them.", "values": {"formation_energy_eV_per_atom": -0.907, "energy_above_hull_meV_per_atom": 0, "cohesive_energy_eV_per_atom": 4.34, "band_gap_eV": 0.9, "gap_is_direct": true, "least_direct_gap_eV": 0.9, "density_g_per_cm3": 3.02, "volume_Å3_per_atom": 16.94, "magnetic_order": "antiferromagnetic", "kind_of_order_is_decided_in_this_method": true, "net_moment_μB_per_formula_unit": 0.0, "dimensions_of_bonding": 3, "is_polar": false, "nearest_neighbours_Å": {"Co–N": 1.82, "Ca–N": 2.41}, "neighbours": {"Ca": "5 N (2 at 2.41, 1 at 2.47 and 2 at 2.72 Å) [CaN₅ square pyramid]", "Co": "3 N at 1.82 Å [CoN₃ trigonal plane]", "N1": "6 Ca at 2.41 Å", "N2": "1 Co at 1.82 Å and 6 Ca (2 at 2.47 and 4 at 2.72 Å)"}, "shortest_distances_of_other_pairs_Å": {"Ca–Co": 2.94, "Ca–Ca": 3.09}, "lowest_mixture_of_other_formulas": [{"formula": "Ca3CoN3", "space_group": "P6_3/m", "share_of_atoms": 0.583, "formation_energy_eV_per_atom": -0.853, "structure_is_from": "the Materials Project"}, {"formula": "Ca3N2", "space_group": "Ia-3", "share_of_atoms": 0.417, "formation_energy_eV_per_atom": -0.953, "structure_is_from": "the Materials Project"}], "energy_above_that_mixture_meV_per_atom": -13}, "structure": {"cell": {"a": 6.234, "c": 12.082}, "sites": [["Ca", "12k", 0.4003, 0, 0.1221], ["Co", "2a", 0, 0, 0.25], ["N", "4d", "1/3", "2/3", 0], ["N", "6g", 0.7085, 0, 0.25]], "relaxed_in": "r²SCAN", "before_relaxation": {"source": "a guess, made by putting other elements into another crystal's structure, and relaxing or resizing it with learned potentials", "space_group": "P6_3/mcm", "cell": {"a": 6.228, "c": 12.234}, "sites": [["Ca", "12k", 0.3982, 0, 0.1214], ["Co", "2a", 0, 0, 0.25], ["N", "4d", "1/3", "2/3", 0], ["N", "6g", 0.708, 0, 0.25]]}}, "notes_on_the_results": {"notes": ["Through its 5 N, Ca shares a face with 1 Ca, edges with 5 Ca and 1 Co, and corners with 12 Ca (Ca–N–Ca 105 to 163°) and 1 Co. Through its 3 N, Co shares edges with 6 Ca, and corners with 6 Ca.", "The relaxed crystal is itself among the listed phases, one built by analogy with a form of Ca₆FeN₅.", "Without a U, the gap in r²SCAN of a compound with moments on an open d shell can be several times too narrow."]}, "run_times": {"relaxation_and_ground_state": ["The learned potential PET-OMat, first guess at the structure, which DFT may not use (24 atoms): 10 s on 4 vCPUs (AMD EPYC).", "r²SCAN single point, 5 runs (24 atoms): from 17 s (75 k-points, light settings) to 40 s (75 k-points, spin-polarised, light settings) on 4 vCPUs (AMD EPYC), summing to 2.2 min.", "r²SCAN single point, 10 runs (spin-polarised): from 12 s (24 atoms, 108 k-points, light settings) to 44 s (48 atoms, 72 k-points, light settings) on 16 vCPUs, summing to 4.8 min.", "r²SCAN relaxation, 2 runs (24 atoms, 75 k-points, 6 steps): 16 s and 18 s (spin-polarised) on 16 vCPUs (AMD EPYC).", "r²SCAN single point with band energies, 2 runs (48 atoms, 54 k-points, spin-polarised): 39 s (bands at 9 k-points) and 92 s (bands at 55 k-points) on 16 vCPUs (AMD EPYC).", "Together these used 2.2 vCPU-hours."]}}